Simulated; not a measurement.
{"material": "amorphous SiO₂/largely crystalline HfO₂ with an oxide layer of 75% Tl and 25% Lu", "family": "dipole layers between amorphous silica and largely crystalline hafnia", "design": {"dopant": "Tl", "codopant": "Lu", "share": 25}, "added_cations_1e14_per_cm2": {"Lu": 1.81, "Tl": 5.44}, "method": "Learned potentials made this structure. NEP89 quenched the two films, and PET-MAD relaxed them, and then, with every mass set to 25 u, melted the middle of the stack at 5000 K, held it at 3200 K for 4.5 ps, cooled it to 1400 K in 9 ps and then to 100 K, and relaxed it. r²SCAN at 500 eV (PAW, Γ point, dipole correction) then relaxed it for up to 12 steps, towards 0.12 eV/Å. Atoms tagged 0 stayed where the potentials put them, and those tagged 2 moved as one body. The undoped stacks' and crystalline oxides' values were calculated beforehand in the DFT code, with the same PAW files. A threshold shift is the vacuum step of a blank, which is the same stack with a layer of HfO₂, less this stack's.", "check_against_measurements": "This method missed its check: for six elements, differences between mean shifts were 0.32 V off, where 0.25 was allowed and predicting no change gives 0.44. That supports a large change's direction, and not its size. The other quantities are unchecked. No measured shift was compared for Lu. No measured shift was compared for Tl.", "limits": "There is no silicon channel, gate metal or fixed charge, and the layer was put at the interface by hand. The potentials have no explicit long-range electrostatics. PET-MAD's energies favour large dipoles more than r²SCAN's do, so it probably exaggerates differences between layers. The slab's free faces can set its gap. The melt's height is fixed by an assumed volume for each oxide, which the added thickness mostly repeats.", "note": "This is one small glass. Its step scatters from glass to glass by 0.6 to 1.2 V, depending on the layer, so only the mean of many is a prediction. A state's shares are as the DFT code divides it among the atoms, and another division would give other shares.", "zero_of_the_shifts": "The blank only adds HfO₂ to HfO₂, which should shift nothing, yet its vacuum step lies 0.26 ± 0.05 V from that of the stack with no layer, for an unknown cause. So the zero of these shifts is unsure by about that much, and those from the blank were mostly more negative than the measured ones.", "threshold_shift_of_all_cells_V": {"mean": -0.872, "standard_error": 0.071, "cells": 125, "mean_from_the_stack_with_no_layer": -0.607}, "r2SCAN": {"vacuum_step_hafnia_less_silica_eV": -0.357, "slab_gap_eV": 3.251, "highest_filled_state_shares": {"Si": 0.01, "O": 0.61, "Hf": 0.03, "Lu": 0.01, "Tl": 0.35}, "lowest_empty_state_shares": {"Si": 0.01, "O": 0.34, "Hf": 0.01, "Lu": 0.08, "Tl": 0.55}, "threshold_shift_V": -1.422, "largest_force_left_eV_per_angstrom": 0.189, "dopants": {"Lu": {"effective_coordination_number": 4.97, "oxygen_bond_angstrom": 2.184, "share_of_its_oxygens_on_Si": 0.27, "share_of_its_oxygens_on_Hf": 0.73}, "Tl": {"effective_coordination_number": 3.46, "oxygen_bond_angstrom": 2.633, "share_of_its_oxygens_on_Si": 0.29, "share_of_its_oxygens_on_Hf": 0.76}}, "Si_O_Si_bridges": 46, "oxygens_on_one_Si": 4, "O_O_bonds": 0}, "structure_from_the_learned_potentials": {"cell_angstrom": [10.5, 10.5, 29.0], "elements": "Si O O Si O O O O O O O O O O Si O O O O Si O Si O Si O O O Si O O Si O Si Si O O O O O Si O O Si Si Si Si Si O O O O O O Si Si O O O Si Si Si Si O O O O O O Si Si O O O O O Hf O O Hf Hf O O O Hf Hf O Hf O Hf O O Hf O O O O O O O O O O Hf Hf O Hf O Hf Hf Hf O O Hf O O O O O O O O Hf O O O O O O Hf O O Hf O Hf Hf O Hf O Hf Hf Hf O O O O Lu Tl O O O Tl Tl Tl Tl O Lu Tl O", "tags": "01100000110010110111111101010010011001101110101111100110110000110000011012222112121222122211122222122121112111112111221112112121122211112221212211111111111111", "positions_angstrom": [[5.218, 5.362, 7.929], [1.71, 6.28, 11.473], [7.544, 8.806, 11.899], [4.324, 3.213, 6.04], [1.137, 1.319, 5.856], [6.629, 0.207, 6.058], [0.399, 10.289, 8.01], [4.559, 6.758, 7.37], [1.166, 4.669, 9.236], [1.071, 3.987, 12.492], [2.836, 3.386, 5.398], [2.194, 7.564, 6.586], [0.925, 8.158, 9.814], [7.838, 1.337, 8.175], [1.763, 3.155, 9.296], [9.788, 5.976, 10.052], [4.456, 1.588, 6.168], [9.052, 9.111, 9.732], [5.134, 5.381, 9.529], [8.734, 1.105, 12.228], [6.8, 6.518, 10.961], [4.48, 9.75, 9.376], [3.758, 0.215, 10.483], [4.884, 3.612, 12.793], [0.028, 6.51, 5.437], [9.657, 10.275, 11.981], [10.154, 7.907, 7.591], [0.404, 6.938, 10.785], [5.563, 3.87, 5.164], [4.366, 4.037, 7.462], [0.836, 2.487, 11.934], [4.326, 9.26, 6.217], [7.028, 4.199, 5.866], [10.055, 4.816, 8.942], [9.974, 7.702, 11.891], [3.38, 8.829, 8.582], [7.637, 2.713, 6.074], [5.494, 8.756, 10.175], [3.182, 2.789, 10.005], [1.472, 2.885, 6.134], [2.063, 6.044, 14.044], [5.344, 8.161, 12.808], [6.189, 7.974, 11.441], [0.607, 7.782, 6.267], [2.117, 5.222, 12.688], [0.201, 0.11, 6.388], [9.057, 8.932, 11.358], [6.083, 4.348, 12.007], [9.943, 2.13, 12.676], [5.266, 3.464, 14.329], [4.676, 2.151, 12.076], [1.792, 2.91, 7.726], [9.182, 0.542, 6.077], [6.327, 4.984, 10.556], [8.054, 2.471, 9.41], [9.522, 5.233, 7.487], [7.04, 3.749, 9.721], [2.163, 1.555, 12.211], [10.381, 8.952, 8.823], [7.81, 1.194, 6.574], [5.103, 0.162, 6.61], [3.623, 8.076, 7.156], [9.374, 3.356, 9.095], [8.139, 1.616, 10.79], [5.194, 0.178, 8.218], [0.514, 9.245, 5.553], [6.644, 5.122, 7.161], [0.252, 3.848, 5.661], [9.777, 5.136, 5.9], [3.448, 1.65, 11.168], [0.748, 2.352, 10.314], [8.309, 4.967, 5.178], [7.243, 2.744, 16.448], [5.431, 8.485, 22.012], [5.432, 5.766, 21.827], [1.934, 7.021, 23.409], [1.933, 5.767, 21.827], [1.627, 2.178, 18.563], [8.895, 6.038, 19.664], [5.429, 1.765, 23.4], [7.18, 7.138, 19.705], [3.679, 0.472, 23.765], [5.52, 9.794, 18.135], [7.18, 9.603, 22.298], [0.181, 4.358, 22.315], [1.928, 3.24, 22.018], [7.216, 3.317, 18.466], [7.177, 2.912, 23.835], [8.928, 1.765, 23.403], [8.93, 3.244, 22.022], [0.178, 7.233, 20.085], [3.613, 3.292, 18.547], [5.352, 1.978, 18.03], [7.18, 8.167, 23.831], [1.924, 0.517, 21.814], [8.935, 5.771, 21.833], [8.927, 0.518, 21.814], [1.933, 8.487, 22.011], [1.741, 7.337, 18.036], [0.178, 2.912, 23.836], [5.429, 0.514, 21.813], [7.264, 8.876, 15.963], [3.68, 4.355, 22.307], [2.063, 0.583, 19.698], [3.636, 4.583, 20.18], [5.468, 6.005, 19.618], [3.682, 8.169, 23.83], [1.94, 6.007, 19.684], [5.348, 2.165, 15.933], [0.163, 3.581, 18.182], [7.213, 4.623, 20.169], [0.149, 3.573, 16.219], [5.432, 7.019, 23.41], [5.433, 4.473, 18.263], [3.702, 7.066, 19.839], [0.177, 4.64, 20.078], [7.177, 0.471, 23.77], [3.684, 5.724, 23.782], [1.852, 9.865, 18.133], [7.103, 1.854, 19.864], [3.728, 1.803, 19.926], [3.682, 9.604, 22.294], [5.451, 7.221, 17.868], [8.805, 4.668, 18.135], [7.182, 5.724, 23.788], [7.163, 9.83, 20.147], [8.932, 8.49, 22.02], [2.028, 4.686, 18.143], [8.749, 0.581, 19.739], [5.431, 3.239, 22.016], [0.189, 5.724, 23.79], [1.927, 1.765, 23.402], [9.103, 7.37, 18.035], [5.443, 0.619, 19.642], [7.121, 8.486, 17.94], [0.163, 10.1, 20.136], [0.182, 9.605, 22.296], [0.176, 0.47, 23.771], [8.934, 7.022, 23.416], [0.175, 8.559, 18.598], [7.18, 4.358, 22.312], [9.256, 2.142, 18.574], [3.678, 2.913, 23.831], [0.186, 8.168, 23.829], [3.586, 3.027, 16.471], [3.697, 8.521, 18.329], [2.818, 8.477, 13.242], [3.691, 9.81, 20.12], [3.588, 4.56, 12.496], [7.674, 0.814, 13.38], [4.019, 5.585, 15.833], [9.045, 0.661, 16.043], [8.578, 3.934, 14.765], [0.27, 6.202, 15.827], [8.933, 9.857, 18.154], [6.488, 9.656, 14.194], [1.709, 1.798, 15.531], [5.152, 0.442, 15.083]]}, "structure_after_r2SCAN": {"cell_angstrom": [10.5, 10.5, 29.0], "elements": "Si O O Si O O O O O O O O O O Si O O O O Si O Si O Si O O O Si O O Si O Si Si O O O O O Si O O Si Si Si Si Si O O O O O O Si Si O O O Si Si Si Si O O O O O O Si Si O O O O O Hf O O Hf Hf O O O Hf Hf O Hf O Hf O O Hf O O O O O O O O O O Hf Hf O Hf O Hf Hf Hf O O Hf O O O O O O O O Hf O O O O O O Hf O O Hf O Hf Hf O Hf O Hf Hf Hf O O O O Lu Tl O O O Tl Tl Tl Tl O Lu Tl O", "tags": "01100000110010110111111101010010011001101110101111100110110000110000011012222112121222122211122222122121112111112111221112112121122211112221212211111111111111", "positions_angstrom": [[5.218, 5.362, 7.929], [1.664, 6.262, 11.488], [7.544, 8.863, 11.854], [4.324, 3.213, 6.04], [1.137, 1.319, 5.856], [6.629, 0.207, 6.058], [0.399, 10.289, 8.01], [4.559, 6.758, 7.37], [1.268, 4.798, 9.082], [1.253, 4.042, 12.802], [2.836, 3.386, 5.398], [2.194, 7.564, 6.586], [0.903, 8.125, 9.806], [7.838, 1.337, 8.175], [1.836, 3.272, 9.277], [9.8, 5.883, 10.076], [4.456, 1.588, 6.168], [9.054, 9.137, 9.72], [5.213, 5.352, 9.525], [8.845, 1.167, 12.198], [6.928, 6.558, 10.857], [4.497, 9.736, 9.357], [3.779, 0.157, 10.491], [4.922, 3.649, 12.576], [0.028, 6.51, 5.437], [9.724, 10.296, 11.966], [10.154, 7.907, 7.591], [0.375, 6.91, 10.787], [5.563, 3.87, 5.164], [4.366, 4.037, 7.462], [0.958, 2.633, 12.052], [4.326, 9.26, 6.217], [7.028, 4.199, 5.866], [10.124, 4.8, 8.904], [9.933, 7.697, 11.863], [3.38, 8.829, 8.582], [7.637, 2.713, 6.074], [5.574, 8.74, 10.05], [3.243, 2.708, 9.851], [1.472, 2.885, 6.134], [2.567, 6.188, 13.944], [5.33, 8.132, 12.645], [6.245, 7.976, 11.328], [0.607, 7.782, 6.267], [2.317, 5.289, 12.658], [0.201, 0.11, 6.388], [9.075, 8.974, 11.35], [6.216, 4.391, 11.956], [10.048, 2.172, 12.692], [5.064, 3.507, 14.141], [4.808, 2.188, 11.849], [1.792, 2.91, 7.726], [9.182, 0.542, 6.077], [6.469, 5.012, 10.5], [8.175, 2.488, 9.358], [9.522, 5.233, 7.487], [7.227, 3.816, 9.668], [2.261, 1.621, 12.153], [10.381, 8.952, 8.823], [7.81, 1.194, 6.574], [5.103, 0.162, 6.61], [3.623, 8.076, 7.156], [9.522, 3.284, 8.937], [8.305, 1.671, 10.74], [5.194, 0.178, 8.218], [0.514, 9.245, 5.553], [6.644, 5.122, 7.161], [0.252, 3.848, 5.661], [9.777, 5.136, 5.9], [3.511, 1.649, 11.075], [0.821, 2.718, 10.441], [8.309, 4.967, 5.178], [6.898, 2.757, 16.173], [4.97, 8.458, 21.668], [4.972, 5.739, 21.484], [1.474, 6.994, 23.066], [1.473, 5.74, 21.484], [1.157, 2.147, 18.262], [8.457, 6.002, 19.313], [4.968, 1.738, 23.057], [6.718, 7.087, 19.346], [3.219, 0.445, 23.422], [5.066, 9.776, 17.793], [6.72, 9.576, 21.954], [-0.279, 4.331, 21.972], [1.468, 3.213, 21.675], [6.775, 3.254, 18.205], [6.717, 2.886, 23.492], [8.467, 1.738, 23.06], [8.47, 3.217, 21.679], [-0.271, 7.213, 19.739], [3.18, 3.266, 18.145], [5.021, 1.981, 17.736], [6.719, 8.14, 23.488], [1.464, 0.49, 21.471], [8.474, 5.745, 21.49], [8.467, 0.491, 21.471], [1.472, 8.46, 21.668], [1.307, 7.315, 17.712], [-0.282, 2.885, 23.493], [4.969, 0.488, 21.47], [6.769, 8.599, 15.696], [3.22, 4.328, 21.964], [1.611, 0.555, 19.364], [3.179, 4.551, 19.811], [4.987, 5.951, 19.281], [3.222, 8.142, 23.487], [1.491, 5.972, 19.35], [5.012, 2.141, 15.635], [-0.287, 3.524, 17.865], [6.755, 4.592, 19.826], [-0.325, 3.289, 15.924], [4.971, 6.992, 23.067], [4.986, 4.461, 17.88], [3.239, 7.04, 19.532], [-0.275, 4.62, 19.739], [6.717, 0.444, 23.427], [3.224, 5.697, 23.439], [1.404, 9.858, 17.777], [6.662, 1.796, 19.606], [3.286, 1.775, 19.515], [3.221, 9.577, 21.95], [4.966, 7.184, 17.548], [8.365, 4.637, 17.774], [6.721, 5.697, 23.444], [6.702, 9.769, 19.797], [8.471, 8.463, 21.676], [1.559, 4.655, 17.767], [8.297, 0.524, 19.417], [4.971, 3.212, 21.673], [-0.272, 5.698, 23.447], [1.467, 1.738, 23.059], [8.665, 7.322, 17.7], [4.996, 0.593, 19.309], [6.705, 8.478, 17.706], [-0.287, 10.056, 19.788], [-0.278, 9.579, 21.952], [-0.284, 0.444, 23.428], [8.473, 6.995, 23.072], [-0.289, 8.528, 18.25], [6.72, 4.331, 21.969], [8.797, 2.129, 18.335], [3.218, 2.886, 23.488], [-0.275, 8.141, 23.486], [3.163, 2.781, 16.142], [3.239, 8.497, 18.022], [2.844, 8.616, 13.112], [3.235, 9.792, 19.788], [3.667, 4.58, 12.111], [7.69, 0.868, 13.245], [5.159, 6.148, 15.284], [8.741, 1.01, 15.77], [8.228, 4.467, 14.944], [0.662, 5.936, 15.578], [8.457, 9.812, 17.829], [6.413, 9.673, 13.961], [1.394, 1.422, 15.391], [4.972, 0.448, 14.706]]}, "run_times": ["melt and quench of 2 cells with the learned potential PET-MAD, 64 runs (158 atoms): 1,978 to 5,809 s each on 4 vCPUs (AMD EPYC, Intel Xeon).", "r²SCAN relaxation, 126 runs (158 atoms): 113 to 1,008 s each on 16 vCPUs (AMD EPYC, Intel Xeon).", "HSE06 single point, 3 runs (158 atoms): 393 to 486 s each on 16 vCPUs (AMD EPYC)."]}